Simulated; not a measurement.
{"step": "SiH3CH3* → SiH2CH3* + H*", "covered_by": "PF3*, 3 in the cell, or 2.9 a nm²", "face": "δ-Ni₂Si(100)", "about": "Part of a network of reactions for the thermal atomic layer deposition of Ni2Si on itself. The slab was cut from the crystal at rev-vdW-DF2's lattice (a = 5.016, b = 3.715, c = 7.040 Å), and is 6.9 Å thick, with its lowest 44% of atoms held and Ni outermost. In rev-vdW-DF2 it had the lowest surface energy, by only 1 to 3%, of 57 endings of 9 low-index faces that aren't polar, each in its smallest cell, at chemical potentials midway between those of the film's equilibria with its two neighbouring solids. In rev-vdW-DF2's tests of this slab with Cl, CO and an adatom, a finer k-mesh than the energies' moved an energy of adsorption by up to 0.007 eV (0.5%), a wider cell (where the site was the same) by 0.009 eV (0.7%), and more held layers by 0.07 eV (5.0%), where the percentages are of those energies' mean size. The film is taken to be this form of the crystal, though it may grow in another, or be amorphous.", "method": "Plane-wave PAW DFT in our DFT code. rev-vdW-DF2 made the structures and vibrations, from starts that learned potentials proposed, and r²SCAN+rVV10, optB88-vdW and RPBE are single points on those structures. optB88-vdW is close kin to rev-vdW-DF2, so their agreement shows little. RPBE has no dispersion, so it binds large fragments too weakly, to the slab and to each other. A star marks what is adsorbed. Energies are electronic, with no zero-point energy unless they say so. PET-MAD ran with D3 dispersion. The slab is Ni48Si24, with its lowest 32 atoms held, in a cell of 1.05 nm² by 22.5 Å, with a dipole correction. Its k-mesh is 2×2 shifted for structures and 3×3 for energies, which are extrapolated from a Gaussian smearing of 0.2 eV. Each energy had a search for lower electronic states. rev-vdW-DF2's also tested for a magnet, and the other methods have spin only where it found one. In a bond or a structure the slab's atoms are marked (s) and the layer's (l), and z is from the slab's highest atom under the layer alone. Atoms count as bonded within 1.22 times the sum of their covalent radii plus 0.1 Å, and hollows of different stacking aren't told apart. Wavenumbers are with the slab held still, so by the reduced mass the stretch of a bond to one of its atoms is too low, by up to about half where that atom is much the lighter. The layer is held still too, so the stretch of a heavy atom's bond to one of its light atoms can be several times too low. The layer's copies are spectators, and whatever the equation names is added to them. Every structure has that same count, which stay whole on the slab but are arranged anew, and its energy is taken against the layer alone, as its own search arranged it, which needn't be the lowest way. What is added can squeeze the spectators into the rest of a small cell, which can cost more than on a wide face at this coverage. Only a metal atom that is added, bare or in a complex, may bond to spectators, and not if one of its ligands is their like. Any other bond to one counts as another species, and so as another step. Whether such a layer would form, or last at a process's temperature, isn't tested here. Each reactant and product is at its lowest found, in a cell of its own with the whole layer. But SiH3CH3* was sought by landing the free molecule, so a lower form may lie behind a barrier. A path may pass through such a form, and the values still count from the given one.", "the_layer_alone_in_rev-vdW-DF2": {"copies_by_their_bonds": {"P to 1 Ni": 3}}, "search": "The learned potential PET-MAD began 18 scans and 40 guesses with the bonds half made, tried tops in 64 further arrangements of the spectators, and refined the lowest. DFT tried 3 of its lowest paths, and a lower one may exist. Moves between sites, of the spectators too, are taken to be faster than the step.", "known_errors": ["Against 15 barriers of small molecules on Ru, Rh, Ir and NiAl, derived from measurements (three are those of functionals that match molecular beams, one of them RPBE), the mean absolute error was 0.41 eV (46% of the mean size) in rev-vdW-DF2, 0.50 (55%) in r²SCAN+rVV10, 0.35 (39%) in optB88-vdW and 0.16 (18%) in RPBE. On average rev-vdW-DF2 put the 7 from the gas 0.56 eV (77%) too low, the 5 splittings on the surface 0.29 eV (31%) too low and the 3 recombinations 0.28 eV (22%) too high. In rev-vdW-DF2, 29 differences between them of over 0.2 eV (0.87 on average) were 58% off, and 86% had the right sign. So rev-vdW-DF2 missed our pass mark (0.2 eV and 25%, with differences under 50% off and 85% right in sign). RPBE met it. Trends between faces are barely tested. No measured case had a halogen, a precursor or a large ligand, or was on Mo or a silicide.", "That check is of clean faces. Among spectators only two values were checked, water's binding among O on Ru and CO's barrier to burning among O on Rh (with 0.44 of a layer, against the measured 0.5), and the mean absolute error was 0.18 eV (20% of the mean size) in rev-vdW-DF2, 0.33 (37%) in r²SCAN+rVV10, 0.18 (21%) in optB88-vdW and 0.27 (30%) in RPBE. These are too few for a pass.", "A lower arrangement may exist. A fragment that is no step's reactant has seldom had such a start.", "Of 161 random states and tops on covered faces, a search twice as long from another seed found one lower by over 0.1 eV for 29 (18%), by 1.12 eV at most, and only a higher one for 25. It found one for 1 of the 2 that had none.", "In 14 random cases with no spin in the narrower cells, VASP's r²SCAN+rVV10 gave the saddles' heights over their two ends within 0.008 eV of this program's on average (1.0% of their mean size), and 0.04 eV at worst."], "outcome": "The top is a saddle that was converged on DFT's forces, with a negative curvature along its mode. DFT relaxations from its two sides gave the structures before and after it. Those could stop at 0.05 eV/Å, so either may be a shelf and no true minimum.", "top_above_the_reactants_eV": {"covered": {"rev-vdW-DF2": 0.26, "r²SCAN+rVV10": 0.26, "optB88-vdW": 0.29, "RPBE": 0.47, "range": "0.21 eV, 66% of their mean size (0.03 eV without RPBE)"}, "clean": {"rev-vdW-DF2": 0.19, "r²SCAN+rVV10": 0.22, "optB88-vdW": 0.21, "RPBE": 0.17}}, "top_above_the_free_molecule_eV": {"covered": {"rev-vdW-DF2": -1.37, "r²SCAN+rVV10": -1.57, "optB88-vdW": -1.32, "RPBE": -0.38, "range": "1.19 eV, 103% of their mean size (0.25 eV without RPBE)", "signs": "agree"}, "clean": {"rev-vdW-DF2": -1.61, "r²SCAN+rVV10": -1.88, "optB88-vdW": -1.45, "RPBE": -0.87}}, "top_above_the_products_eV": {"covered": {"rev-vdW-DF2": 0.71, "r²SCAN+rVV10": 0.83, "optB88-vdW": 0.6, "RPBE": 0.68, "range": "0.23 eV, 33% of their mean size (0.23 eV without RPBE)"}, "clean": {"rev-vdW-DF2": 0.65, "r²SCAN+rVV10": 0.77, "optB88-vdW": 0.53, "RPBE": 0.57}}, "reaction_energy_eV": {"covered": {"rev-vdW-DF2": -0.45, "r²SCAN+rVV10": -0.57, "optB88-vdW": -0.31, "RPBE": -0.2, "range": "0.37 eV, 97% of their mean size (0.26 eV without RPBE)", "signs": "agree"}, "clean": {"rev-vdW-DF2": -0.46, "r²SCAN+rVV10": -0.55, "optB88-vdW": -0.32, "RPBE": -0.39}}, "rise_of_the_top_from_the_clean_face_eV": {"rev-vdW-DF2": 0.24, "r²SCAN+rVV10": 0.31, "optB88-vdW": 0.14, "RPBE": 0.49, "range": "0.35 eV, 119% of their mean size (0.17 eV without RPBE)", "signs": "agree"}, "entrance": "PET-MAD pressed the molecule through the layer onto the slab and lifted it off in several ways, and DFT relaxed only the highest point of the lowest one or two, with the height of its centre held and springs that keep its bonds from stretching far, which can raise it. A point whose layer then moved by over 0.8 Å is passed over, so the easiest way in may be lower. It lay 5.1 Å from the slab, and at -0.14 eV against the free molecule in rev-vdW-DF2. So no clear barrier over the gas was seen, but the potential may hide one further in. The layer moved by up to 0.5 Å in that relaxation, so a point further in may lie higher.", "rates": {"about": "By transition-state theory, at kT/h over the highest in free energy of the top and the two sides, with no tunnelling, diffusion or count of equivalent paths. Where two fragments meet, a constant is per site, and is to be multiplied by both coverages. The adsorbate's atoms vibrate harmonically on a rigid slab, with imaginary modes and those under 50 cm⁻¹ raised to that, which understates the entropy of what is loosely bound. They leave out the layer's own vibrations and the entropy of its arrangements.", "°C": [200, 300, 400], "forward": {"rev-vdW-DF2_zero_point_change_to_the_top_eV": -0.04, "rev-vdW-DF2_prefactor_over_the_top_at_300_°C_per_s": "1.6e+13", "log10_rate_constant_per_s": {"rev-vdW-DF2": [10.8, 11.2, 11.6], "r²SCAN+rVV10": [10.8, 11.3, 11.6], "optB88-vdW": [10.5, 11.0, 11.4], "RPBE": [8.5, 9.4, 10.0], "range": [2.3, 1.9, 1.6], "range_without_RPBE": [0.3, 0.3, 0.2]}}, "backward": {"rev-vdW-DF2_zero_point_change_to_the_top_eV": -0.01, "rev-vdW-DF2_prefactor_over_the_top_at_300_°C_per_s": "1.5e+13", "log10_rate_constant_per_s": {"rev-vdW-DF2": [5.7, 7.0, 8.0], "r²SCAN+rVV10": [4.4, 6.0, 7.1], "optB88-vdW": [6.9, 8.0, 8.8], "RPBE": [6.0, 7.3, 8.3], "range": [2.5, 2.0, 1.7], "range_without_RPBE": [2.5, 2.0, 1.7]}}, "from_the_gas": {"about": "Of an ideal gas that is trapped at every collision, and then either leaves or takes this step, on 15 sites a nm². It assumes a free way to where the path begins, which may be a ready hole in the layer, so the real chance may be orders of magnitude lower.", "collisions_per_site_and_s_at_10_Pa": [12000.0, 11000.0, 10000.0], "log10_chance_per_collision_if_the_way_in_is_free": {"rev-vdW-DF2": [0.0, 0.0, 0.0], "r²SCAN+rVV10": [0.0, 0.0, 0.0], "optB88-vdW": [0.0, 0.0, 0.0], "RPBE": [-0.1, -0.3, -0.6], "range": [0.1, 0.3, 0.6], "range_without_RPBE": [0.0, 0.0, 0.0]}}}, "in_rev-vdW-DF2": {"apart": {"SiH3CH3*": "Si to 2 Ni; H to 1 Ni (×2)", "SiH2CH3*": "Si to 3 Ni and 1 Si; H to 1 Ni (×2)", "H*": "H to 2 Ni"}, "along_the_path": {"before": {"eV_against_the_top_on_the_structures_mesh": -0.15, "parting_Si5–H8_Å": 1.8, "bonded": "Si to 2 Ni; H to 1 Ni (×2)"}, "top": {"eV_against_the_top_on_the_structures_mesh": 0.0, "parting_Si5–H8_Å": 2.17, "bonded": "Si to 2 Ni; H to 1 Ni (×2)"}, "after": {"eV_against_the_top_on_the_structures_mesh": -0.21, "parting_Si5–H8_Å": 2.82, "bonded": "Si to 2 Ni; H to 1 Ni; H to 2 Ni"}}, "at_the_top": {"bonds_to_the_slab_Å": {"Si5–Ni(s)": [2.31, 2.42], "H7–Ni(s)": [1.55], "H8–Ni(s)": [1.5]}, "own_bonds_Å": {"C1–H2": 1.1, "C1–H3": 1.1, "C1–H4": 1.1, "C1–Si5": 1.89, "Si5–H6": 1.5, "Si5–H7": 1.72}, "bader_charge_e": 0.14, "bader_charges_e": {"C1": -0.71, "H2": 0.03, "H3": 0.02, "H4": 0.03, "Si5": 2.01, "H6": -0.64, "H7": -0.45, "H8": -0.15}, "work_function_eV": {"the_layer_alone": 5.45, "with_it": 5.28}, "wavenumbers_cm-1": "473i 62 108 158 175 199 252 371 452 655 685 758 778 872 1089 1229 1394 1398 1691 1847 2119 2936 3010 3018", "to_the_nearest_spectators_Å": ["H8–F(l) 2.75", "H7–F(l) 2.83", "Si5–P(l) 3.97"], "structure_Å": "C1 0.00 0.00 2.52; H2 -0.78 0.66 2.93; H3 -0.48 -0.73 1.85; H4 0.46 -0.55 3.36; Si5 1.30 1.02 1.62; H6 2.09 1.77 2.65; H7 2.49 -0.22 1.51; H8 0.96 3.11 1.14; Ni(s) 2.77 -0.02 0.00; Ni(s) 0.43 2.36 -0.04; F(l) -0.60 4.83 2.60; F(l) 3.96 -2.34 2.65; P(l) 5.19 1.86 1.71"}}, "doubts": ["Some of these results are doubtful; see the notes after them."], "notes_on_the_results": {"doubts": ["On PET-MAD 11 of 56 starts of SiH3CH3* broke up, so it may split where it reaches the slab, as most of those starts put it in a ready hole in the layer. Its state is only the lowest that stayed whole.", "On PET-MAD 7 of 40 starts of SiH3CH3* on the clean face broke up, so it may split as it lands. Its state is only the lowest that stayed whole."]}, "run_times": ["a search for a fragment's layers with the learned potential PET-MAD (120 atoms): 4,139 s on 16 vCPUs (AMD EPYC).", "anneals by molecular dynamics, and relaxations with a learned potential, and not DFT (84 atoms): 119 s on one shared H100.", "relaxations with a learned potential, and not DFT (84 atoms): 1 s on one shared H100.", "rev-vdW-DF2 relaxation of a slab in our DFT code, 5 runs (84 atoms): 105 to 197 s each on 16 vCPUs (AMD EPYC).", "rev-vdW-DF2 single point on a slab in our DFT code, with a search for lower electronic states, 3 runs (84 to 92 atoms): 38 to 391 s each on 16 vCPUs (AMD EPYC).", "a search for a fragment's poses with the learned potential PET-MAD (80 atoms): 400 s on 16 vCPUs (AMD EPYC).", "a search for a step's saddles with the learned potential PET-MAD, 2 runs (80 to 92 atoms): 605 to 1,427 s each on 16 vCPUs (AMD EPYC).", "a search for a fragment's poses among spectators with the learned potential PET-MAD (92 atoms): 1,322 s on 16 vCPUs (Intel Xeon).", "rev-vdW-DF2 search for a saddle and its ends in our DFT code, with the learned potential PET-MAD choosing the steps (92 atoms): 563 s on 16 vCPUs (AMD EPYC).", "r²SCAN+rVV10 single point on a slab in our DFT code, with a search for lower electronic states, 2 runs (84 to 92 atoms): 153 to 178 s each on 16 vCPUs (AMD EPYC).", "optB88-vdW single point on a slab in our DFT code, with a search for lower electronic states, 2 runs (84 to 92 atoms): 48 to 66 s each on 16 vCPUs (AMD EPYC).", "RPBE single point on a slab in our DFT code, with a search for lower electronic states, 2 runs (84 to 92 atoms): 46 to 51 s each on 16 vCPUs (AMD EPYC).", "rev-vdW-DF2 force constants of an adsorbate by finite differences in our DFT code, 2 runs (92 atoms): 506 to 509 s each on 16 vCPUs (Intel Xeon)."]}